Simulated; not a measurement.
{"formula": "CuMgVO4", "space_group": "Cmcm", "property": "lattice thermal conductivity", "of": {"temperature_K": 300}, "method": {"name": "the phonons' Boltzmann equation with three-phonon, four-phonon and isotope scattering, and wave-like tunnelling between branches, on forces from r²SCAN", "program": "The DFT code, phono3py 4.13 and FourPhonon 1.3, with our own scripts for the force constants", "known_error": "In our tests near 300 K, some in PBEsol, crystals that were too anharmonic for this method or had imaginary modes came out at 0.3 to 4 times the measured value."}, "notes": ["The crystal is taken as perfectly ordered, and any mixing of its elements on one kind of site, as in a solid solution, would usually lower the conductivity, and greatly if their masses differ widely.", "Wavevectors q are in the reciprocal axes of the conventional cell. After ≡ comes the shortest equivalent one.", "The remaining notes are on the crystal's structure and ground state.", "r²SCAN binds monovalent Cu in oxides too weakly against divalent Cu and the metal, by about 0.1 eV for each Cu atom in our test against measurement. So it makes Cu₂O unstable against CuO and Cu, though the real one is stable.", "r²SCAN puts Cu's and Ag's filled d levels too high, so such a compound's gap is typically 0.8 to 1.5 eV too narrow, and can close."], "caution": "Some of these results are doubtful; see the notes after them.", "structure": {"cell": {"a": 5.7, "b": 8.624, "c": 6.246}, "sites": [["Cu", "4c", 0, 0.3362, 0.25], ["Mg", "4a", 0, 0, 0], ["V", "4c", 0, 0.6436, 0.25], ["O", "8f", 0, 0.2412, 0.5299], ["O", "8g", 0.2479, 0.0231, 0.25]], "relaxed_in": "r²SCAN", "starting_structure": "a calculated one from the Materials Project"}, "values": {"conductivity_W_per_m_K": null}, "ground_state": {"method": "r²SCAN", "program": "dft", "energy_above_hull_meV_per_atom": 19, "magnetic_order": "none"}, "notes_on_the_results": {"notes": ["The conductivity isn't settled, since the calculation gives its phonons a mean width of 12.4% of their frequencies, which is too wide for the method, whose limit is 8%. That width may be the method's error, since the crystal has stiff bonds, with phonons up to 901 cm⁻¹, and where such bonds swing, as in a molecular ion, this method can overstate four-phonon scattering. Without four-phonon scattering, whose calculated rates are unsure once they are so high, the mean width would be 6.9%. The fitted force constants give no imaginary phonon.", "The solution itself came to 1.50 W/(m K), as a mean over directions. That and the figures below may be far off, and count as no values. In our tests, crystals that were too anharmonic mostly came out at 0.4 to 0.9 times their measured conductivities, but CuI at 4 times. The force constants were fitted to the forces in 100 randomly displaced supercells, with Born charges found by perturbation theory with r²SCAN.", "By direction, the solution came to 1.52 W/(m K) along a, 1.26 along b and 1.74 along c.", "The heat capacity is 2.87 MJ/(m³ K). In displacements as large as classical thermal motion's, the cubic forces are 18% of the harmonic ones. The strongest bonds set that figure, which says little of a loosely held atom. Over all the modes, most of which carry little heat, the phonons' widths are on average 12.4% of their frequencies, and would be 6.9% without four-phonon scattering. Four-phonon collisions make 30% of the scattering of those that carry the heat.", "Half of the heat is carried by phonons below 146 cm⁻¹, and nine tenths below 329, in a spectrum that reaches 901 and whose widest gap runs from 508 to 679. Half is carried by free paths of over 1.5 nm, in modes that hold 3.8% of the heat capacity. Half is carried by phonons that are faster than 2.5 km/s, and half by those that live longer than 0.70 ps. These medians follow whichever modes still carry the heat, so more scattering can raise them.", "By frequency, in steps of 50 cm⁻¹ from zero, the shares of the heat are 32, 10, 10, 16, 9, 9, 7 and 3%, with 4% above 400. By branch, counted from the lowest at each wavevector, the first 6 carry 12, 20, 4, 1, 5 and 2%, and the other 36 together 56%.", "These are the 8 modes with the largest shares of the heat on this mesh of 630 wavevectors, each with its number of equivalent wavevectors, its frequency, speed and lifetime, and their joint share: branch 2 at q = (0, 1/5, 0), ×2, 27 cm⁻¹, 3.3 km/s, 33 ps, 6.1%; branch 2 at q = (1/9, 0, 0), ×2, 21 cm⁻¹, 3.1 km/s, 32 ps, 4.2%; branch 2 at q = (0, 0, 1/7), ×2, 27 cm⁻¹, 3.3 km/s, 19 ps, 3.6%; branch 1 at q = (1/9, 0, 1/7), ×4, 33 cm⁻¹, 3.0 km/s, 12 ps, 3.0%; branch 1 at q = (1/9, 1/5, 0), ×4, 33 cm⁻¹, 3.0 km/s, 9.4 ps, 2.4%; branch 2 at q = (0, 1/5, 1/7), ×4, 35 cm⁻¹, 2.9 km/s, 8.9 ps, 2.1%; branch 3 at q = (0, 1/5, 0), ×2, 53 cm⁻¹, 6.3 km/s, 2.9 ps, 1.9%; branch 1 at q = (1/9, 1/5, 1/7), ×8, 39 cm⁻¹, 2.7 km/s, 3.7 ps, 1.4%. The modes nearest Γ also stand for the longer waves that the mesh misses, so their shares, and those of the lowest frequencies, depend on the mesh. The four-phonon rates are sampled at random, so the lifetime and share of a mode that is scattered mostly that way can be far off.", "It would be 38% higher without four-phonon scattering, the same with one isotope of each element, and the same by relaxation times, which treat every collision as resisting the flow. Tunnelling between modes gives 35% of it, or 0.52 W/(m K), which is left out of the shares of the heat above. Our own correction for the longest sound waves, which phono3py's mesh samples poorly, gives 7% of the conductivity. In grains of 100 nm, whose walls scatter every phonon, it is 1.38 W/(m K), or 92% as much. Of the heat in those grains, tunnelling aside, half is carried below 159 cm⁻¹ and nine tenths below 339, and the lowest three branches carry 28%. With the bulk crystal's tunnelling, the conductivity within such a grain is 1.39 W/(m K) along a, 1.10 along b and 1.64 along c. Tunnelling isn't calculated again for the mean values without four-phonon scattering, with one isotope of each element and in grains, but is held at 0.52 W/(m K).", "By the fitted force constants, the lowest optical mode at Γ is 57 cm⁻¹, moving the atoms mostly along a, with 68% of its kinetic energy on Cu, 16% on O and 14% on V; and the lowest mode of the waves that double the cell, at the zone-boundary point q = (1, 0, 0) ≡ (0, 1, 0), is 45 cm⁻¹, moving the atoms mostly along a, with 96% of its kinetic energy on Cu.", "At 300 K its phonons are strongly damped. Heat then also shifts their frequencies, which is left out, and can change the value by a third or more. The widths and the four-phonon share may be too high, and the conductivity too low, since the crystal has stiff bonds, with phonons up to 901 cm⁻¹, and where such bonds swing, as in a molecular ion, this method can overstate four-phonon scattering.", "A separate calculation of its harmonic spectrum, by frozen waves, found no imaginary mode at its own wavevectors."]}, "run_times": {"this_property": ["Drawing of randomly displaced supercells: 3 s on 4 vCPUs (Intel Xeon).", "r²SCAN single point, 92 runs: from 9 s (42 atoms, 18 k-points) to 34 s (70 atoms, 16 k-points) on 16 vCPUs (AMD EPYC), summing to 25 min.", "r²SCAN single point, 12 runs (42 atoms): from 19 s (2×2×2 k-mesh) to 43 s (12 k-points) on 4 vCPUs (AMD EPYC), summing to 5.7 min.", "r²SCAN DFPT permittivity and Born charges with their ground state (14 atoms, 128 k-points, further k-points of its own for the field's response): 15 s on 16 vCPUs (AMD EPYC).", "phono3py and FourPhonon, phonon Boltzmann transport with three-phonon scattering and randomly sampled four-phonon processes, after a fit of force constants to given forces (14 atoms, 630 three-phonon q-points): 5.0 min on 16 vCPUs (Intel Xeon).", "Together these used 8.3 vCPU-hours."]}}